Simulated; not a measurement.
{"material": "amorphous Sc₀.₉Sr₀.₁O₁.₄₅ on GaN", "family": "amorphous insulators on GaN and silicon carbide", "design": {"channel": "GaN", "host": "Sc", "guest": "Sr", "share": 0.1, "nitrogen": 0}, "what": "one periodic stack of amorphous Sc₀.₉Sr₀.₁O₁.₄₅ and GaN(0001), with two interfaces", "formula": "Ga120Sc42Sr5H18N120O77", "method": "Quenched from the melt with the learned potential PET-MAD, and partly relaxed in r²SCAN with the channel's inner planes held. The barriers use this stack's line-up, HSE06 edges for the channel, and dielectric-dependent PBE0 edges for the vibrating glass. The channel is two mirrored halves, whose backs are capped with hydrogen and face each other across a gap.", "check_against_measurements": {"summary": "Barriers for holes were compared with 18 photoemission values from three groups, mostly of simple oxides on GaN. A change of insulator within one group's values was 0.63 eV off, against 1.03 eV for predicting no change, but among the metal oxides alone it was hardly better than predicting no change. Barriers for electrons failed the same check (1.6 eV off, no better than no change), and oxynitrides, the interface's own dipole and the other properties are unchecked.", "properties": {"barrier for holes": {"bar": "missed, with an error in a change of 0.63 eV, where 0.5 was allowed and predicting no change gives 1.03", "least_change_taken_as_resolved": "0.65 eV"}}, "failed": {"barrier for electrons": "an error in a change of 1.63 eV, against a bar of 0.50 and 1.60 for predicting no change"}}, "known_limit": "Against 12 measured cases on GaN and SiC, ten of this method's conduction edges were within about 0.8 eV, as often high as low. MgO's was about 3 eV too low, and that of an oxide of Al and Ti 1.5 eV too high. So a change in the barrier for electrons between insulators was no better than predicting none.", "caveats": ["By our own rule, a cell is partly crystallised if its cations' strongest Bragg peak is over half a perfect crystal's. Glassy ones have 0.15 to 0.4 of it, and some lie between.", "The hybrid's gaps of these glasses can miss those of real films by about 2 eV either way. Silica's is 9.9 eV against a measured 8.9 (Afanas'ev and Stesmans, 2000), and MgO's barriers on GaN are 2.3 eV for holes and 0.1 for electrons, against a measured 1.2 and 2.8 (Supardan and colleagues, 2019)."], "quench_ps": 13.8, "partly_crystallised": false, "strongest_bragg_peak_of_the_cations": 0.309, "barriers_ev": {"electrons": 2.056, "holes": 0.702}, "r2scan_gap_at_one_k_point_ev": 2.341, "largest_force_left_ev_angstrom": 0.067, "structure_from_learned_potential": {"lattice_angstrom": [[9.567, 5.524, 0.0], [-9.567, 5.524, 0.0], [0.0, 0.0, 47.043]], "sites_fractional": [["Ga", 0.9997, 0.496, 0.5969], ["Ga", 0.1668, 0.8322, 0.5881], ["Ga", 0.0016, 0.9996, 0.5969], ["Ga", 0.1685, 0.3321, 0.5966], ["Ga", 0.3357, 0.6659, 0.5974], ["Ga", 0.3368, 0.1664, 0.5981], ["Ga", 0.5032, 0.4989, 0.5958], ["Ga", 0.6682, 0.8324, 0.5944], ["Ga", 0.5029, 0.9985, 0.5983], ["Ga", 0.6688, 0.332, 0.5967], ["Ga", 0.8339, 0.6645, 0.5967], ["Ga", 0.8364, 0.1656, 0.5962], ["N", 0.1674, 0.6642, 0.5831], ["N", 0.3362, 0.9996, 0.5834], ["N", 0.1702, 0.1651, 0.5833], ["N", 0.3352, 0.4997, 0.583], ["N", 0.4982, 0.8325, 0.5826], ["N", 0.5023, 0.3315, 0.5828], ["N", 0.669, 0.6653, 0.5821], ["N", 0.8362, 0.9996, 0.5822], ["N", 0.6675, 0.1647, 0.5832], ["N", 0.8353, 0.4988, 0.5829], ["N", 0.9996, 0.8321, 0.5823], ["N", 0.0025, 0.332, 0.5824], ["Ga", 0.1669, 0.6639, 0.5406], ["Ga", 0.3365, 0.0028, 0.5408], ["Ga", 0.1674, 0.1667, 0.5417], ["Ga", 0.3335, 0.4997, 0.5415], ["Ga", 0.4995, 0.8335, 0.5414], ["Ga", 0.5006, 0.3333, 0.5414], ["Ga", 0.6666, 0.6661, 0.541], ["Ga", 0.8339, 0.0004, 0.541], ["Ga", 0.6671, 0.1666, 0.5417], ["Ga", 0.8334, 0.4996, 0.5415], ["Ga", 0.9975, 0.8332, 0.5403], ["Ga", 0.0003, 0.3328, 0.5412], ["N", 0.0, 0.5, 0.5276], ["N", 0.1667, 0.8333, 0.5276], ["N", 0.0, 0.0, 0.5276], ["N", 0.1667, 0.3333, 0.5276], ["N", 0.3333, 0.6667, 0.5276], ["N", 0.3333, 0.1667, 0.5276], ["N", 0.5, 0.5, 0.5276], ["N", 0.6667, 0.8333, 0.5276], ["N", 0.5, 0.0, 0.5276], ["N", 0.6667, 0.3333, 0.5276], ["N", 0.8333, 0.6667, 0.5276], ["N", 0.8333, 0.1667, 0.5276], ["Ga", 0.0, 0.5, 0.486], ["Ga", 0.1667, 0.8333, 0.486], ["Ga", 0.0, 0.0, 0.486], ["Ga", 0.1667, 0.3333, 0.486], ["Ga", 0.3333, 0.6667, 0.486], ["Ga", 0.3333, 0.1667, 0.486], ["Ga", 0.5, 0.5, 0.486], ["Ga", 0.6667, 0.8333, 0.486], ["Ga", 0.5, 0.0, 0.486], ["Ga", 0.6667, 0.3333, 0.486], ["Ga", 0.8333, 0.6667, 0.486], ["Ga", 0.8333, 0.1667, 0.486], ["N", 0.1667, 0.6667, 0.4724], ["N", 0.3333, 1.0, 0.4724], ["N", 0.1667, 0.1667, 0.4724], ["N", 0.3333, 0.5, 0.4724], ["N", 0.5, 0.8333, 0.4724], ["N", 0.5, 0.3333, 0.4724], ["N", 0.6667, 0.6667, 0.4724], ["N", 0.8333, 1.0, 0.4724], ["N", 0.6667, 0.1667, 0.4724], ["N", 0.8333, 0.5, 0.4724], ["N", 0.0, 0.8333, 0.4724], ["N", 1.0, 0.3333, 0.4724], ["Ga", 0.1667, 0.6667, 0.4308], ["Ga", 0.3333, 1.0, 0.4308], ["Ga", 0.1667, 0.1667, 0.4308], ["Ga", 0.3333, 0.5, 0.4308], ["Ga", 0.5, 0.8333, 0.4308], ["Ga", 0.5, 0.3333, 0.4308], ["Ga", 0.6667, 0.6667, 0.4308], ["Ga", 0.8333, 1.0, 0.4308], ["Ga", 0.6667, 0.1667, 0.4308], ["Ga", 0.8333, 0.5, 0.4308], ["Ga", 0.0, 0.8333, 0.4308], ["Ga", 1.0, 0.3333, 0.4308], ["N", 0.0, 0.5, 0.4172], ["N", 0.1667, 0.8333, 0.4172], ["N", 0.0, 0.0, 0.4172], ["N", 0.1667, 0.3333, 0.4172], ["N", 0.3333, 0.6667, 0.4172], ["N", 0.3333, 0.1667, 0.4172], ["N", 0.5, 0.5, 0.4172], ["N", 0.6667, 0.8333, 0.4172], ["N", 0.5, 0.0, 0.4172], ["N", 0.6667, 0.3333, 0.4172], ["N", 0.8333, 0.6667, 0.4172], ["N", 0.8333, 0.1667, 0.4172], ["Ga", 0.0, 0.5, 0.3756], ["Ga", 0.1667, 0.8333, 0.3756], ["Ga", 0.0, 0.0, 0.3756], ["Ga", 0.1667, 0.3333, 0.3756], ["Ga", 0.3333, 0.6667, 0.3756], ["Ga", 0.3333, 0.1667, 0.3756], ["Ga", 0.5, 0.5, 0.3756], ["Ga", 0.6667, 0.8333, 0.3756], ["Ga", 0.5, 0.0, 0.3756], ["Ga", 0.6667, 0.3333, 0.3756], ["Ga", 0.8333, 0.6667, 0.3756], ["Ga", 0.8333, 0.1667, 0.3756], ["N", 0.1667, 0.6667, 0.362], ["N", 0.3333, 1.0, 0.362], ["N", 0.1667, 0.1667, 0.362], ["N", 0.3333, 0.5, 0.362], ["N", 0.5, 0.8333, 0.362], ["N", 0.5, 0.3333, 0.362], ["N", 0.6667, 0.6667, 0.362], ["N", 0.8333, 1.0, 0.362], ["N", 0.6667, 0.1667, 0.362], ["N", 0.8333, 0.5, 0.362], ["N", 0.0, 0.8333, 0.362], ["N", 1.0, 0.3333, 0.362], ["H", 0.3333, 1.0, 0.3403], ["H", 0.1667, 0.1667, 0.3403], ["H", 0.3333, 0.5, 0.3403], ["H", 0.5, 0.8333, 0.3403], ["H", 0.6667, 0.6667, 0.3403], ["H", 0.6667, 0.1667, 0.3403], ["H", 0.8333, 0.5, 0.3403], ["H", 0.0, 0.8333, 0.3403], ["H", 1.0, 0.3333, 0.3403], ["Ga", 0.0013, 0.4992, 0.9986], ["Ga", 0.17, 0.8405, 0.9997], ["Ga", 0.9997, 0.0013, 0.0004], ["Ga", 0.1606, 0.3289, 0.002], ["Ga", 0.3317, 0.6656, 0.009], ["Ga", 0.335, 0.1711, 0.9999], ["Ga", 0.5038, 0.5041, 0.9987], ["Ga", 0.6702, 0.8348, 0.9979], ["Ga", 0.5016, 0.0075, 0.9983], ["Ga", 0.6698, 0.3358, 0.9985], ["Ga", 0.8352, 0.6689, 0.0003], ["Ga", 0.8331, 0.1691, 0.9988], ["N", 0.1657, 0.6696, 0.0135], ["N", 0.3365, 0.0047, 0.0137], ["N", 0.167, 0.1655, 0.0145], ["N", 0.3334, 0.4983, 0.0141], ["N", 0.5004, 0.8362, 0.0121], ["N", 0.5038, 0.3382, 0.0129], ["N", 0.6675, 0.6688, 0.0133], ["N", 0.8315, 0.0018, 0.0134], ["N", 0.6671, 0.1682, 0.0133], ["N", 0.8364, 0.5024, 0.0132], ["N", 0.0013, 0.8342, 0.014], ["N", 0.9972, 0.3337, 0.0142], ["Ga", 0.1636, 0.6669, 0.0559], ["Ga", 0.3342, 0.001, 0.0549], ["Ga", 0.1667, 0.1654, 0.0555], ["Ga", 0.3337, 0.4974, 0.0563], ["Ga", 0.5033, 0.8369, 0.0554], ["Ga", 0.5011, 0.3339, 0.0546], ["Ga", 0.6669, 0.667, 0.0548], ["Ga", 0.8334, 0.0008, 0.0547], ["Ga", 0.6672, 0.1674, 0.0547], ["Ga", 0.8334, 0.5, 0.0547], ["Ga", 0.9999, 0.8334, 0.0552], ["Ga", 0.9986, 0.333, 0.0553], ["N", 0.0, 0.5, 0.0688], ["N", 0.1667, 0.8333, 0.0688], ["N", 0.0, 0.0, 0.0688], ["N", 0.1667, 0.3333, 0.0688], ["N", 0.3333, 0.6667, 0.0688], ["N", 0.3333, 0.1667, 0.0688], ["N", 0.5, 0.5, 0.0688], ["N", 0.6667, 0.8333, 0.0688], ["N", 0.5, 0.0, 0.0688], ["N", 0.6667, 0.3333, 0.0688], ["N", 0.8333, 0.6667, 0.0688], ["N", 0.8333, 0.1667, 0.0688], ["Ga", 0.0, 0.5, 0.1104], ["Ga", 0.1667, 0.8333, 0.1104], ["Ga", 0.0, 0.0, 0.1104], ["Ga", 0.1667, 0.3333, 0.1104], ["Ga", 0.3333, 0.6667, 0.1104], ["Ga", 0.3333, 0.1667, 0.1104], ["Ga", 0.5, 0.5, 0.1104], ["Ga", 0.6667, 0.8333, 0.1104], ["Ga", 0.5, 0.0, 0.1104], ["Ga", 0.6667, 0.3333, 0.1104], ["Ga", 0.8333, 0.6667, 0.1104], ["Ga", 0.8333, 0.1667, 0.1104], ["N", 0.1667, 0.6667, 0.124], ["N", 0.3333, 1.0, 0.124], ["N", 0.1667, 0.1667, 0.124], ["N", 0.3333, 0.5, 0.124], ["N", 0.5, 0.8333, 0.124], ["N", 0.5, 0.3333, 0.124], ["N", 0.6667, 0.6667, 0.124], ["N", 0.8333, 1.0, 0.124], ["N", 0.6667, 0.1667, 0.124], ["N", 0.8333, 0.5, 0.124], ["N", 0.0, 0.8333, 0.124], ["N", 1.0, 0.3333, 0.124], ["Ga", 0.1667, 0.6667, 0.1656], ["Ga", 0.3333, 1.0, 0.1656], ["Ga", 0.1667, 0.1667, 0.1656], ["Ga", 0.3333, 0.5, 0.1656], ["Ga", 0.5, 0.8333, 0.1656], ["Ga", 0.5, 0.3333, 0.1656], ["Ga", 0.6667, 0.6667, 0.1656], ["Ga", 0.8333, 1.0, 0.1656], ["Ga", 0.6667, 0.1667, 0.1656], ["Ga", 0.8333, 0.5, 0.1656], ["Ga", 0.0, 0.8333, 0.1656], ["Ga", 1.0, 0.3333, 0.1656], ["N", 0.0, 0.5, 0.1792], ["N", 0.1667, 0.8333, 0.1792], ["N", 0.0, 0.0, 0.1792], ["N", 0.1667, 0.3333, 0.1792], ["N", 0.3333, 0.6667, 0.1792], ["N", 0.3333, 0.1667, 0.1792], ["N", 0.5, 0.5, 0.1792], ["N", 0.6667, 0.8333, 0.1792], ["N", 0.5, 0.0, 0.1792], ["N", 0.6667, 0.3333, 0.1792], ["N", 0.8333, 0.6667, 0.1792], ["N", 0.8333, 0.1667, 0.1792], ["Ga", 0.0, 0.5, 0.2208], ["Ga", 0.1667, 0.8333, 0.2208], ["Ga", 0.0, 0.0, 0.2208], ["Ga", 0.1667, 0.3333, 0.2208], ["Ga", 0.3333, 0.6667, 0.2208], ["Ga", 0.3333, 0.1667, 0.2208], ["Ga", 0.5, 0.5, 0.2208], ["Ga", 0.6667, 0.8333, 0.2208], ["Ga", 0.5, 0.0, 0.2208], ["Ga", 0.6667, 0.3333, 0.2208], ["Ga", 0.8333, 0.6667, 0.2208], ["Ga", 0.8333, 0.1667, 0.2208], ["N", 0.1667, 0.6667, 0.2344], ["N", 0.3333, 1.0, 0.2344], ["N", 0.1667, 0.1667, 0.2344], ["N", 0.3333, 0.5, 0.2344], ["N", 0.5, 0.8333, 0.2344], ["N", 0.5, 0.3333, 0.2344], ["N", 0.6667, 0.6667, 0.2344], ["N", 0.8333, 1.0, 0.2344], ["N", 0.6667, 0.1667, 0.2344], ["N", 0.8333, 0.5, 0.2344], ["N", 0.0, 0.8333, 0.2344], ["N", 1.0, 0.3333, 0.2344], ["H", 0.3333, 1.0, 0.2561], ["H", 0.1667, 0.1667, 0.2561], ["H", 0.3333, 0.5, 0.2561], ["H", 0.5, 0.8333, 0.2561], ["H", 0.6667, 0.6667, 0.2561], ["H", 0.6667, 0.1667, 0.2561], ["H", 0.8333, 0.5, 0.2561], ["H", 0.0, 0.8333, 0.2561], ["H", 1.0, 0.3333, 0.2561], ["Sr", 0.6189, 0.4523, 0.7317], ["Sc", 0.8403, 0.0065, 0.9377], ["O", 0.1368, 0.6053, 0.6922], ["O", 0.7304, 0.7921, 0.8479], ["Sc", 0.907, 0.798, 0.8367], ["Sc", 0.5078, 0.7174, 0.7664], ["O", 0.6882, 0.6735, 0.6805], ["O", 0.5368, 0.8271, 0.6829], ["O", 0.6587, 0.4003, 0.7823], ["O", 0.007, 0.4816, 0.6355], ["O", 0.0315, 0.8132, 0.6901], ["Sc", 0.1441, 0.5086, 0.7685], ["O", 0.3798, 0.7601, 0.7998], ["Sc", 0.8091, 0.0024, 0.7614], ["Sc", 0.3355, 0.8948, 0.7734], ["O", 0.0038, 0.6972, 0.9104], ["O", 0.6824, 0.3373, 0.6366], ["O", 0.3374, 0.8761, 0.9067], ["Sr", 0.8744, 0.511, 0.873], ["O", 0.6918, 0.1643, 0.6836], ["Sc", 0.5655, 0.7757, 0.8246], ["O", 0.8206, 0.8426, 0.913], ["O", 0.8236, 0.4826, 0.6887], ["O", 0.1504, 0.3151, 0.9637], ["O", 0.5151, 0.3417, 0.6817], ["Sc", 0.011, 0.1497, 0.6611], ["O", 0.6618, 0.0015, 0.9088], ["Sc", 0.1259, 0.1232, 0.8888], ["Sc", 0.6795, 0.9928, 0.6583], ["Sc", 0.6143, 0.4835, 0.8203], ["Sc", 0.9903, 0.6366, 0.711], ["O", 0.9992, 0.9895, 0.6356], ["O", 0.3354, 0.2439, 0.7994], ["O", 0.016, 0.4981, 0.9599], ["O", 0.5116, 0.4998, 0.6353], ["O", 0.6974, 0.3396, 0.96], ["O", 0.5279, 0.1717, 0.9049], ["Sc", 0.5915, 0.0617, 0.7237], ["Sc", 0.4935, 0.1996, 0.7951], ["Sc", 0.854, 0.5088, 0.938], ["O", 0.2828, 0.5376, 0.8502], ["O", 0.5352, 0.871, 0.8581], ["O", 0.8245, 0.8605, 0.74], ["Sc", 0.5162, 0.1704, 0.6633], ["Sc", 0.3192, 0.3485, 0.9426], ["Sc", 0.2095, 0.0475, 0.829], ["O", 0.5085, 0.5826, 0.8035], ["O", 0.5317, 0.6714, 0.9036], ["O", 0.6784, 0.8781, 0.7918], ["O", 0.8357, 0.1698, 0.9589], ["Sr", 0.31, 0.8249, 0.6724], ["O", 0.9634, 0.4723, 0.7468], ["O", 0.8403, 0.163, 0.6356], ["O", 0.1647, 0.9964, 0.9143], ["Sc", 0.6846, 0.5061, 0.6603], ["Sc", 0.5083, 0.6665, 0.6566], ["O", 0.9961, 0.3153, 0.6811], ["O", 0.3378, 0.0016, 0.8058], ["Sc", 0.0349, 0.3512, 0.9336], ["O", 0.6625, 0.8294, 0.9591], ["O", 0.9761, 0.9809, 0.962], ["O", 0.3289, 0.6573, 0.6368], ["O", 0.5412, 0.6205, 0.7332], ["Sc", 0.8438, 0.3366, 0.66], ["Sc", 0.2171, 0.6553, 0.8291], ["O", 0.1097, 0.7062, 0.8542], ["Sc", 0.3341, 0.4854, 0.7225], ["Sc", 0.6765, 0.8492, 0.8849], ["Sc", 0.2027, 0.2557, 0.7678], ["Sc", 0.8757, 0.5319, 0.782], ["O", 0.714, 0.5228, 0.9105], ["O", 0.177, 0.1839, 0.6823], ["O", 0.1851, 0.3889, 0.7946], ["O", 0.3435, 0.4999, 0.6802], ["O", 0.0559, 0.9383, 0.862], ["O", 0.8381, 0.6683, 0.9605], ["Sc", 0.4542, 0.2594, 0.8725], ["Sc", 0.341, 0.0333, 0.9377], ["O", 0.3175, 0.6334, 0.7479], ["Sc", 0.6774, 0.8047, 0.7107], ["O", 0.5002, 0.0182, 0.9588], ["O", 0.509, 0.0061, 0.6376], ["O", 0.8376, 0.6668, 0.6355], ["O", 0.0647, 0.5745, 0.7998], ["Sc", 0.0075, 0.8417, 0.9386], ["O", 0.339, 0.0467, 0.8629], ["O", 0.1825, 0.867, 0.961], ["O", 0.3298, 0.2973, 0.9016], ["O", 0.172, 0.8708, 0.7505], ["O", 0.4923, 0.5148, 0.9593], ["O", 0.0266, 0.8972, 0.8047], ["O", 0.8625, 0.3555, 0.9133], ["O", 0.4904, 0.084, 0.7583], ["Sc", 0.1593, 0.8456, 0.8851], ["O", 0.1721, 0.3262, 0.6359], ["O", 0.7951, 0.1578, 0.7412], ["O", 0.0359, 0.0731, 0.7615], ["O", 0.5713, 0.2852, 0.8354], ["O", 0.2411, 0.4749, 0.9184], ["O", 0.5946, 0.8939, 0.7396], ["Sc", 0.3394, 0.321, 0.66], ["O", 0.6532, 0.8292, 0.6328], ["Sc", 0.1632, 0.4915, 0.6613], ["Sc", 0.3671, 0.5017, 0.8857], ["Sc", 0.9931, 0.8641, 0.7623], ["Sr", 0.2418, 0.0708, 0.7164], ["O", 0.4255, 0.0406, 0.6972], ["Sc", 0.8965, 0.8286, 0.664], ["Sc", 0.6843, 0.187, 0.9329], ["O", 0.8807, 0.6534, 0.7516], ["O", 0.8206, 0.5931, 0.8246], ["Sr", 0.4282, 0.7659, 0.9385], ["O", 0.8357, 0.9729, 0.6807], ["O", 0.341, 0.1894, 0.9608], ["O", 0.0001, 0.1645, 0.9113], ["Sc", 0.3112, 0.3962, 0.8257], ["Sc", 0.9501, 0.3177, 0.7226], ["O", 0.3633, 0.1734, 0.6367], ["Sc", 0.4892, 0.9974, 0.8812], ["Sc", 0.6711, 0.6479, 0.9322], ["O", 0.4808, 0.4493, 0.8551], ["O", 0.2137, 0.2153, 0.85], ["O", 0.3544, 0.3239, 0.7382], ["O", 0.1303, 0.3588, 0.7391]]}, "structure_after_r2scan": {"lattice_angstrom": [[9.567, 5.524, 0.0], [-9.567, 5.524, 0.0], [0.0, 0.0, 47.043]], "sites_fractional": [["Ga", 0.9975, 0.4941, 0.5971], ["Ga", 0.1655, 0.8312, 0.5886], ["Ga", 0.9996, 0.9979, 0.5971], ["Ga", 0.166, 0.3299, 0.597], ["Ga", 0.3337, 0.6642, 0.5976], ["Ga", 0.3348, 0.1652, 0.598], ["Ga", 0.5013, 0.4975, 0.5962], ["Ga", 0.6664, 0.8304, 0.595], ["Ga", 0.5014, 0.9971, 0.5981], ["Ga", 0.6667, 0.3304, 0.5968], ["Ga", 0.8314, 0.6623, 0.597], ["Ga", 0.8343, 0.1637, 0.5964], ["N", 0.1656, 0.6629, 0.5832], ["N", 0.3348, 0.9985, 0.5832], ["N", 0.168, 0.1635, 0.5833], ["N", 0.3333, 0.498, 0.5832], ["N", 0.4969, 0.8308, 0.5827], ["N", 0.5008, 0.3305, 0.5829], ["N", 0.6671, 0.6637, 0.5822], ["N", 0.8342, 0.9978, 0.5823], ["N", 0.6662, 0.1638, 0.5832], ["N", 0.8336, 0.4973, 0.583], ["N", 0.9978, 0.8303, 0.5825], ["N", 0.0006, 0.3303, 0.5825], ["Ga", 0.1666, 0.6638, 0.5408], ["Ga", 0.3362, 0.0025, 0.5409], ["Ga", 0.1671, 0.1667, 0.5419], ["Ga", 0.3334, 0.4995, 0.5418], ["Ga", 0.4994, 0.8332, 0.5416], ["Ga", 0.5005, 0.3334, 0.5416], ["Ga", 0.6664, 0.6661, 0.5412], ["Ga", 0.8335, 0.0002, 0.5413], ["Ga", 0.6669, 0.1666, 0.5418], ["Ga", 0.8331, 0.4994, 0.5417], ["Ga", 0.9974, 0.8331, 0.5406], ["Ga", 0.0001, 0.3324, 0.5415], ["N", 0.0, 0.5, 0.5276], ["N", 0.1667, 0.8333, 0.5276], ["N", 0.0, 0.0, 0.5276], ["N", 0.1667, 0.3333, 0.5276], ["N", 0.3333, 0.6667, 0.5276], ["N", 0.3333, 0.1667, 0.5276], ["N", 0.5, 0.5, 0.5276], ["N", 0.6667, 0.8333, 0.5276], ["N", 0.5, 0.0, 0.5276], ["N", 0.6667, 0.3333, 0.5276], ["N", 0.8333, 0.6667, 0.5276], ["N", 0.8333, 0.1667, 0.5276], ["Ga", 0.0, 0.5, 0.486], ["Ga", 0.1667, 0.8333, 0.486], ["Ga", 0.0, 0.0, 0.486], ["Ga", 0.1667, 0.3333, 0.486], ["Ga", 0.3333, 0.6667, 0.486], ["Ga", 0.3333, 0.1667, 0.486], ["Ga", 0.5, 0.5, 0.486], ["Ga", 0.6667, 0.8333, 0.486], ["Ga", 0.5, 0.0, 0.486], ["Ga", 0.6667, 0.3333, 0.486], ["Ga", 0.8333, 0.6667, 0.486], ["Ga", 0.8333, 0.1667, 0.486], ["N", 0.1667, 0.6667, 0.4724], ["N", 0.3333, 1.0, 0.4724], ["N", 0.1667, 0.1667, 0.4724], ["N", 0.3333, 0.5, 0.4724], ["N", 0.5, 0.8333, 0.4724], ["N", 0.5, 0.3333, 0.4724], ["N", 0.6667, 0.6667, 0.4724], ["N", 0.8333, 1.0, 0.4724], ["N", 0.6667, 0.1667, 0.4724], ["N", 0.8333, 0.5, 0.4724], ["N", 0.0, 0.8333, 0.4724], ["N", 1.0, 0.3333, 0.4724], ["Ga", 0.1667, 0.6667, 0.4308], ["Ga", 0.3333, 1.0, 0.4308], ["Ga", 0.1667, 0.1667, 0.4308], ["Ga", 0.3333, 0.5, 0.4308], ["Ga", 0.5, 0.8333, 0.4308], ["Ga", 0.5, 0.3333, 0.4308], ["Ga", 0.6667, 0.6667, 0.4308], ["Ga", 0.8333, 1.0, 0.4308], ["Ga", 0.6667, 0.1667, 0.4308], ["Ga", 0.8333, 0.5, 0.4308], ["Ga", 0.0, 0.8333, 0.4308], ["Ga", 1.0, 0.3333, 0.4308], ["N", 0.0, 0.5, 0.4172], ["N", 0.1667, 0.8333, 0.4172], ["N", 0.0, 0.0, 0.4172], ["N", 0.1667, 0.3333, 0.4172], ["N", 0.3333, 0.6667, 0.4172], ["N", 0.3333, 0.1667, 0.4172], ["N", 0.5, 0.5, 0.4172], ["N", 0.6667, 0.8333, 0.4172], ["N", 0.5, 0.0, 0.4172], ["N", 0.6667, 0.3333, 0.4172], ["N", 0.8333, 0.6667, 0.4172], ["N", 0.8333, 0.1667, 0.4172], ["Ga", 0.0, 0.5, 0.3756], ["Ga", 0.1667, 0.8333, 0.3756], ["Ga", 0.0, 0.0, 0.3756], ["Ga", 0.1667, 0.3333, 0.3756], ["Ga", 0.3333, 0.6667, 0.3756], ["Ga", 0.3333, 0.1667, 0.3756], ["Ga", 0.5, 0.5, 0.3756], ["Ga", 0.6667, 0.8333, 0.3756], ["Ga", 0.5, 0.0, 0.3756], ["Ga", 0.6667, 0.3333, 0.3756], ["Ga", 0.8333, 0.6667, 0.3756], ["Ga", 0.8333, 0.1667, 0.3756], ["N", 0.1667, 0.6667, 0.362], ["N", 0.3333, 1.0, 0.362], ["N", 0.1667, 0.1667, 0.362], ["N", 0.3333, 0.5, 0.362], ["N", 0.5, 0.8333, 0.362], ["N", 0.5, 0.3333, 0.362], ["N", 0.6667, 0.6667, 0.362], ["N", 0.8333, 1.0, 0.362], ["N", 0.6667, 0.1667, 0.362], ["N", 0.8333, 0.5, 0.362], ["N", 0.0, 0.8333, 0.362], ["N", 1.0, 0.3333, 0.362], ["H", 0.3333, 1.0, 0.3403], ["H", 0.1667, 0.1667, 0.3403], ["H", 0.3333, 0.5, 0.3403], ["H", 0.5, 0.8333, 0.3403], ["H", 0.6667, 0.6667, 0.3403], ["H", 0.6667, 0.1667, 0.3403], ["H", 0.8333, 0.5, 0.3403], ["H", 0.0, 0.8333, 0.3403], ["H", 1.0, 0.3333, 0.3403], ["Ga", 0.0009, 0.5002, 0.9986], ["Ga", 0.1694, 0.842, 0.9996], ["Ga", 0.9987, 0.002, 0.0003], ["Ga", 0.1601, 0.3298, 0.002], ["Ga", 0.3318, 0.6665, 0.009], ["Ga", 0.3345, 0.1724, 0.9997], ["Ga", 0.5035, 0.505, 0.9986], ["Ga", 0.6696, 0.8358, 0.9979], ["Ga", 0.5012, 0.0086, 0.9982], ["Ga", 0.6697, 0.3367, 0.9984], ["Ga", 0.8347, 0.6697, 0.0002], ["Ga", 0.8331, 0.17, 0.9988], ["N", 0.1659, 0.6709, 0.0134], ["N", 0.3363, 0.0062, 0.0137], ["N", 0.1664, 0.1663, 0.0144], ["N", 0.3333, 0.4991, 0.0141], ["N", 0.5004, 0.8374, 0.0124], ["N", 0.5037, 0.3392, 0.0129], ["N", 0.6673, 0.6698, 0.0133], ["N", 0.8312, 0.0028, 0.0135], ["N", 0.6673, 0.1693, 0.0132], ["N", 0.8362, 0.5034, 0.0133], ["N", 0.0008, 0.8353, 0.0139], ["N", 0.9971, 0.3348, 0.0143], ["Ga", 0.1633, 0.667, 0.0557], ["Ga", 0.3341, 0.0013, 0.0548], ["Ga", 0.1666, 0.1655, 0.0553], ["Ga", 0.3338, 0.4974, 0.056], ["Ga", 0.5034, 0.8373, 0.0553], ["Ga", 0.5011, 0.334, 0.0544], ["Ga", 0.667, 0.6671, 0.0546], ["Ga", 0.8333, 0.0009, 0.0546], ["Ga", 0.6673, 0.1676, 0.0545], ["Ga", 0.8332, 0.5001, 0.0545], ["Ga", 0.9997, 0.8336, 0.055], ["Ga", 0.9985, 0.333, 0.0552], ["N", 0.0, 0.5, 0.0688], ["N", 0.1667, 0.8333, 0.0688], ["N", 0.0, 0.0, 0.0688], ["N", 0.1667, 0.3333, 0.0688], ["N", 0.3333, 0.6667, 0.0688], ["N", 0.3333, 0.1667, 0.0688], ["N", 0.5, 0.5, 0.0688], ["N", 0.6667, 0.8333, 0.0688], ["N", 0.5, 0.0, 0.0688], ["N", 0.6667, 0.3333, 0.0688], ["N", 0.8333, 0.6667, 0.0688], ["N", 0.8333, 0.1667, 0.0688], ["Ga", 0.0, 0.5, 0.1104], ["Ga", 0.1667, 0.8333, 0.1104], ["Ga", 0.0, 0.0, 0.1104], ["Ga", 0.1667, 0.3333, 0.1104], ["Ga", 0.3333, 0.6667, 0.1104], ["Ga", 0.3333, 0.1667, 0.1104], ["Ga", 0.5, 0.5, 0.1104], ["Ga", 0.6667, 0.8333, 0.1104], ["Ga", 0.5, 0.0, 0.1104], ["Ga", 0.6667, 0.3333, 0.1104], ["Ga", 0.8333, 0.6667, 0.1104], ["Ga", 0.8333, 0.1667, 0.1104], ["N", 0.1667, 0.6667, 0.124], ["N", 0.3333, 1.0, 0.124], ["N", 0.1667, 0.1667, 0.124], ["N", 0.3333, 0.5, 0.124], ["N", 0.5, 0.8333, 0.124], ["N", 0.5, 0.3333, 0.124], ["N", 0.6667, 0.6667, 0.124], ["N", 0.8333, 1.0, 0.124], ["N", 0.6667, 0.1667, 0.124], ["N", 0.8333, 0.5, 0.124], ["N", 0.0, 0.8333, 0.124], ["N", 1.0, 0.3333, 0.124], ["Ga", 0.1667, 0.6667, 0.1656], ["Ga", 0.3333, 1.0, 0.1656], ["Ga", 0.1667, 0.1667, 0.1656], ["Ga", 0.3333, 0.5, 0.1656], ["Ga", 0.5, 0.8333, 0.1656], ["Ga", 0.5, 0.3333, 0.1656], ["Ga", 0.6667, 0.6667, 0.1656], ["Ga", 0.8333, 1.0, 0.1656], ["Ga", 0.6667, 0.1667, 0.1656], ["Ga", 0.8333, 0.5, 0.1656], ["Ga", 0.0, 0.8333, 0.1656], ["Ga", 1.0, 0.3333, 0.1656], ["N", 0.0, 0.5, 0.1792], ["N", 0.1667, 0.8333, 0.1792], ["N", 0.0, 0.0, 0.1792], ["N", 0.1667, 0.3333, 0.1792], ["N", 0.3333, 0.6667, 0.1792], ["N", 0.3333, 0.1667, 0.1792], ["N", 0.5, 0.5, 0.1792], ["N", 0.6667, 0.8333, 0.1792], ["N", 0.5, 0.0, 0.1792], ["N", 0.6667, 0.3333, 0.1792], ["N", 0.8333, 0.6667, 0.1792], ["N", 0.8333, 0.1667, 0.1792], ["Ga", 0.0, 0.5, 0.2208], ["Ga", 0.1667, 0.8333, 0.2208], ["Ga", 0.0, 0.0, 0.2208], ["Ga", 0.1667, 0.3333, 0.2208], ["Ga", 0.3333, 0.6667, 0.2208], ["Ga", 0.3333, 0.1667, 0.2208], ["Ga", 0.5, 0.5, 0.2208], ["Ga", 0.6667, 0.8333, 0.2208], ["Ga", 0.5, 0.0, 0.2208], ["Ga", 0.6667, 0.3333, 0.2208], ["Ga", 0.8333, 0.6667, 0.2208], ["Ga", 0.8333, 0.1667, 0.2208], ["N", 0.1667, 0.6667, 0.2344], ["N", 0.3333, 1.0, 0.2344], ["N", 0.1667, 0.1667, 0.2344], ["N", 0.3333, 0.5, 0.2344], ["N", 0.5, 0.8333, 0.2344], ["N", 0.5, 0.3333, 0.2344], ["N", 0.6667, 0.6667, 0.2344], ["N", 0.8333, 1.0, 0.2344], ["N", 0.6667, 0.1667, 0.2344], ["N", 0.8333, 0.5, 0.2344], ["N", 0.0, 0.8333, 0.2344], ["N", 1.0, 0.3333, 0.2344], ["H", 0.3333, 1.0, 0.2561], ["H", 0.1667, 0.1667, 0.2561], ["H", 0.3333, 0.5, 0.2561], ["H", 0.5, 0.8333, 0.2561], ["H", 0.6667, 0.6667, 0.2561], ["H", 0.6667, 0.1667, 0.2561], ["H", 0.8333, 0.5, 0.2561], ["H", 0.0, 0.8333, 0.2561], ["H", 1.0, 0.3333, 0.2561], ["Sr", 0.6103, 0.4535, 0.7322], ["Sc", 0.8365, 0.0081, 0.9376], ["O", 0.1271, 0.5975, 0.6929], ["O", 0.725, 0.7956, 0.8478], ["Sc", 0.9025, 0.8039, 0.8365], ["Sc", 0.5016, 0.7198, 0.767], ["O", 0.6801, 0.6678, 0.6812], ["O", 0.529, 0.8229, 0.6829], ["O", 0.6522, 0.4077, 0.7826], ["O", 0.0013, 0.4779, 0.6356], ["O", 0.0183, 0.8031, 0.6894], ["Sc", 0.1369, 0.5123, 0.7685], ["O", 0.3744, 0.7633, 0.8001], ["Sc", 0.8011, 0.0061, 0.7615], ["Sc", 0.3332, 0.9025, 0.7741], ["O", 0.0013, 0.6996, 0.9106], ["O", 0.676, 0.3333, 0.6366], ["O", 0.3357, 0.8817, 0.907], ["Sr", 0.874, 0.5145, 0.8728], ["O", 0.684, 0.1603, 0.683], ["Sc", 0.5588, 0.7798, 0.8249], ["O", 0.8178, 0.8441, 0.9131], ["O", 0.8152, 0.4741, 0.689], ["O", 0.151, 0.319, 0.9638], ["O", 0.5066, 0.3349, 0.6821], ["Sc", 0.0042, 0.1442, 0.6619], ["O", 0.6618, 0.0045, 0.9095], ["Sc", 0.1248, 0.1262, 0.8886], ["Sc", 0.6718, 0.988, 0.6586], ["Sc", 0.6112, 0.4907, 0.8205], ["Sc", 0.9791, 0.6314, 0.7111], ["O", 0.9927, 0.9852, 0.6357], ["O", 0.3271, 0.2463, 0.7995], ["O", 0.0135, 0.4994, 0.9601], ["O", 0.5058, 0.4958, 0.6356], ["O", 0.6959, 0.341, 0.9601], ["O", 0.5283, 0.1751, 0.9051], ["Sc", 0.5867, 0.0636, 0.7239], ["Sc", 0.4894, 0.2071, 0.7952], ["Sc", 0.8521, 0.5102, 0.9378], ["O", 0.2833, 0.5431, 0.8501], ["O", 0.5306, 0.8738, 0.8589], ["O", 0.8151, 0.8602, 0.7409], ["Sc", 0.509, 0.1649, 0.6631], ["Sc", 0.3181, 0.3499, 0.9423], ["Sc", 0.205, 0.0529, 0.8288], ["O", 0.5044, 0.5884, 0.8037], ["O", 0.5297, 0.6726, 0.9037], ["O", 0.6712, 0.8851, 0.7922], ["O", 0.834, 0.1712, 0.9592], ["Sr", 0.2995, 0.8199, 0.6727], ["O", 0.9545, 0.4742, 0.7471], ["O", 0.8335, 0.1581, 0.6356], ["O", 0.1615, 0.9985, 0.9146], ["Sc", 0.6774, 0.5007, 0.6609], ["Sc", 0.501, 0.6617, 0.6572], ["O", 0.9892, 0.3105, 0.681], ["O", 0.3384, 0.0097, 0.8066], ["Sc", 0.0348, 0.3537, 0.9334], ["O", 0.6597, 0.83, 0.9593], ["O", 0.972, 0.982, 0.9622], ["O", 0.3227, 0.6533, 0.6369], ["O", 0.5338, 0.6219, 0.7336], ["Sc", 0.8367, 0.3316, 0.66], ["Sc", 0.2121, 0.6551, 0.8289], ["O", 0.1092, 0.7074, 0.8548], ["Sc", 0.3276, 0.4894, 0.723], ["Sc", 0.6733, 0.8516, 0.8849], ["Sc", 0.1932, 0.2591, 0.768], ["Sc", 0.8706, 0.5366, 0.7822], ["O", 0.7105, 0.523, 0.9106], ["O", 0.1713, 0.179, 0.6827], ["O", 0.1802, 0.3953, 0.7948], ["O", 0.3365, 0.4955, 0.6804], ["O", 0.0536, 0.9401, 0.8621], ["O", 0.8354, 0.6687, 0.9606], ["Sc", 0.4579, 0.2652, 0.8732], ["Sc", 0.3377, 0.0339, 0.9377], ["O", 0.3114, 0.637, 0.7483], ["Sc", 0.671, 0.8035, 0.7111], ["O", 0.4973, 0.0196, 0.9591], ["O", 0.5027, 0.0011, 0.6373], ["O", 0.8289, 0.6603, 0.6356], ["O", 0.0574, 0.5762, 0.8001], ["Sc", 0.004, 0.844, 0.9385], ["O", 0.3362, 0.0546, 0.8637], ["O", 0.1792, 0.8692, 0.9612], ["O", 0.3278, 0.2997, 0.9013], ["O", 0.1721, 0.8829, 0.7514], ["O", 0.4905, 0.5159, 0.9594], ["O", 0.0238, 0.903, 0.8048], ["O", 0.8612, 0.3573, 0.9134], ["O", 0.4855, 0.0917, 0.7579], ["Sc", 0.1566, 0.8487, 0.8852], ["O", 0.1655, 0.3209, 0.6362], ["O", 0.7886, 0.1622, 0.7408], ["O", 0.0246, 0.077, 0.7624], ["O", 0.569, 0.2914, 0.8353], ["O", 0.2389, 0.4777, 0.9184], ["O", 0.5893, 0.8965, 0.7396], ["Sc", 0.3324, 0.3167, 0.6603], ["O", 0.65, 0.824, 0.6333], ["Sc", 0.156, 0.4868, 0.6616], ["Sc", 0.3647, 0.5035, 0.8853], ["Sc", 0.989, 0.8708, 0.7623], ["Sr", 0.252, 0.0831, 0.7178], ["O", 0.4188, 0.0357, 0.6967], ["Sc", 0.8856, 0.8228, 0.6638], ["Sc", 0.6826, 0.1882, 0.9328], ["O", 0.8802, 0.6597, 0.7517], ["O", 0.8178, 0.5994, 0.8247], ["Sr", 0.4249, 0.7669, 0.9375], ["O", 0.8279, 0.9684, 0.681], ["O", 0.3394, 0.1915, 0.9608], ["O", 0.9996, 0.167, 0.9118], ["Sc", 0.3054, 0.3978, 0.8256], ["Sc", 0.9446, 0.3223, 0.7224], ["O", 0.3568, 0.1701, 0.6365], ["Sc", 0.4856, 0.0021, 0.881], ["Sc", 0.6682, 0.6495, 0.9322], ["O", 0.4743, 0.4498, 0.855], ["O", 0.2012, 0.2178, 0.8495], ["O", 0.3484, 0.3284, 0.7388], ["O", 0.1236, 0.3623, 0.7394]]}, "definitions": "The barrier for holes is the channel's valence edge less the insulator's, and that for electrons is the insulator's conduction edge less the channel's. By our own rule, the glass's valence edge passes over one filled level for every 20 anions, which in oxides usually puts it 0.2 to 0.7 eV under the highest, and with nitrogen can put it further. Its conduction edge passes over up to as many empty levels that are spread over fewer than ten atoms.", "run_times": ["r²SCAN and HSE06 on the channel's crystal (4 atoms): 11 s on 16 vCPUs (Intel Xeon).", "melt, quench and vibrations of the glass with PET-MAD, 6 runs (103 atoms): 1,212 to 1,484 s each on 4 vCPUs (Intel Xeon).", "r²SCAN relaxation of the glass in the DFT code, 6 runs (103 atoms): 167 to 566 s each on 16 vCPUs (AMD EPYC, Intel Xeon).", "levels of the glass in the DFT code, once with HSE06 and twice with dielectric-dependent PBE0, 6 runs (103 atoms): 235 to 528 s each on 16 vCPUs (AMD EPYC, Intel Xeon).", "melt and quench of the insulator on the channel with PET-MAD, 10 runs (292 atoms): 839 to 3,001 s each on 16 vCPUs (AMD EPYC, Intel Xeon).", "r²SCAN relaxation of the stack in the DFT code, 10 runs (382 atoms): 381 to 1,283 s each on 16 vCPUs (AMD EPYC, Intel Xeon)."]}